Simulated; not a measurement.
{"formula": "La3Cu3In", "space_group": "Cmcm", "property": "orbital make-up of the electronic states", "method": {"name": "r²SCAN, with Löwdin's projections of the states", "program": "our DFT code", "known_error": "In our tests on 61 crystals, our DFT code and VASP agreed within 0.05 eV on a centre and 1 point on a share nine times in ten, but another choice of orbitals often changes a share by 10 to 60% of itself, and typically moves a centre by 0.1 eV, or by 0.3 for an early metal's d and 0.7 for a metal's p."}, "notes": ["Our DFT code projects the states on free atoms' orbitals, made orthogonal by Löwdin's method, and our own script averages over energy, so counts and shares are approximate.", "A shell's centre is the mean energy of the middle 80% of its filled states, over all its element's atoms, and its marks are the means around their 10% and 90% points. Its count includes its share of the bonds, so a formally empty shell has one too.", "Energies are from the Fermi level, and states are counted down to −12 eV, or −17 for La 5d, In 5s and In 5p. A shell may have gaps between its marks, so its centre is a mean and needn't be a level. Weight in a distant band can pull a mark far out, and the centre too.", "Densities of states are of both spins, and are converged to about 5%, except beside narrow peaks and in dips. Those at the Fermi level are averaged over about 0.1 eV, so beside a steep edge they take in its tail.", "The rest of the states lies in shells that aren't named, such as most elements' outer s, or in no orbital, as between the atoms. Most metals' empty p shells aren't projected on, so their neighbours' counts and shares take in part of that weight.", "The d shell of La is wide enough to take in part of the neighbours' states, so its weight in the filled states and at the Fermi level can be too high.", "The f shell of La is empty in the free atom, so its count is mixed in from other states, and its weight in the filled states and at the Fermi level depends much on the projection.", "These states are calculated without spin–orbit coupling, which would split In 5p."], "structure": {"cell": {"a": 4.455, "b": 10.65, "c": 14.252}, "sites": [["La", "4c", 0, 0.0178, 0.25], ["La", "8f", 0, 0.2979, 0.1022], ["Cu", "4c", 0, 0.7148, 0.25], ["Cu", "8f", 0, 0.4131, 0.5997], ["In", "4a", 0, 0, 0]], "relaxed_in": "r²SCAN", "starting_structure": "a calculated one from the Alexandria database"}, "values": {"filled_shells": {"La 5d": {"electrons_per_atom": 2.3, "centre_eV": -1.77, "lower_mark_eV": -4.5, "upper_mark_eV": -0.2}, "La 4f": {"electrons_per_atom": 0.1, "centre_eV": -1.43, "lower_mark_eV": -3.6, "upper_mark_eV": -0.1}, "Cu 3d": {"electrons_per_atom": 9.7, "centre_eV": -3.18, "lower_mark_eV": -3.6, "upper_mark_eV": -2.6}, "In 5s": {"electrons_per_atom": 1.2, "centre_eV": -5.65, "lower_mark_eV": -6.7, "upper_mark_eV": -2.3}, "In 5p": {"electrons_per_atom": 2.5, "centre_eV": -1.74, "lower_mark_eV": -4.2, "upper_mark_eV": -0.3}}, "states_at_the_fermi_level_per_eV_per_atom": 0.87, "mean_states_per_eV_per_atom_in_ranges_from_the_fermi_level": {"−1.5 to 0 eV": 0.68, "−0.3 to 0 eV": 0.83, "0 to 0.3 eV": 0.8, "0 to 1.5 eV": 0.99}, "shares_at_the_fermi_level_percent": {"La 5d": 62, "In 5p": 11, "La 4f": 6, "Cu 3d": 5, "In 5s": 1, "the rest": 15}, "states_at_the_fermi_level_per_eV_per_atom_of_its_element": {"La 5d": 1.26, "La 4f": 0.13, "Cu 3d": 0.1, "In 5s": 0.039, "In 5p": 0.67}}, "ground_state": {"method": "r²SCAN", "program": "our DFT code", "energy_above_hull_meV_per_atom": 34, "magnetic_order": "none"}, "notes_on_the_results": {"notes": ["Within 1.5 eV of the Fermi level the density of states, per eV and atom and averaged over about 0.1 eV, is highest (1.34) at +0.80 eV. Within 1.5 eV of the Fermi level it is lowest (0.39) at the lower end of that range."]}, "run_times": {"this_property": ["Our DFT code, r²SCAN single point with density of states (14 atoms, 243 k-points, 1,280-point k-mesh for the density of states): 49 s on 16 vCPUs (AMD EPYC)."]}}